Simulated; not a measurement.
{"formula": "Mn4SbAs3", "space_group": "P-6m2", "property": "magnetic moments under pressure", "method": {"name": "r²SCAN, from cells of slightly less and more volume with the shape and atoms relaxed, at 0 K", "program": "dft", "known_error": "In our tests of r²SCAN on three strongly magnetic metals, the net moment's fall with pressure was within 12% of the measured one in two of them, but three times too small in YFe₂, and in 29 crystals whose d ln m/d ln V was 1 or more, another meta-GGA found no magnetic order in half, and typically differed by a factor of two in the rest."}, "notes": ["r²SCAN can give V, Cr or Mn moments that are too large, or that the real metal lacks, and may then make it far too soft. In one test, on ten metals in which a third or more of the atoms were of those elements and had at least 1 μB, three bulk moduli were 24 to 43% below the measured ones, and the rest within 18%.", "The values leave out spin–orbit coupling.", "The remaining notes are on the crystal's structure and ground state.", "r²SCAN can give a metal moments that are too large, or that the real one lacks, and can choose the wrong order.", "r²SCAN's large moments on Mn made several metals' volumes over 5% too large in our tests."], "caution": "Some of these results are doubtful; see the notes after them.", "structure": {"cell": {"a": 3.826, "c": 11.655}, "sites": [["Mn", "2g", 0, 0, 0.139], ["Mn", "2g", 0, 0, 0.3798], ["Sb", "1c", "1/3", "2/3", 0], ["As", "1d", "1/3", "2/3", 0.5], ["As", "2i", "2/3", "1/3", 0.2576]], "relaxed_in": "r²SCAN", "starting_structure": "a calculated one, made by putting other elements into a structure from the Materials Project or the Crystallography Open Database and relaxing it with the learned potential PET-OMat"}, "values": {"log_moment_slope_with_log_volume": 0.81, "hydrostatic_bulk_modulus_GPa": 57.3}, "ground_state": {"method": "r²SCAN", "program": "dft", "energy_above_hull_meV_per_atom": 27, "magnetic_order": "ferromagnetic"}, "notes_on_the_results": {"notes": ["With 2% less and more volume (steps of 0.02 in ln V), and the shape and atoms relaxed, in the same magnetic order, the pressure changes by +1.16 and −1.14 GPa, which is a bulk modulus of 57.3 GPa. Each 1% of volume changes a by 0.26% and c by 0.49%.", "The integral of the spin density's size, which is 2.12 μB per atom, changes by −1.67% when squeezed and by +1.57% when stretched, so d ln m/d ln V is 0.81. The net moment changes by −0.284 and +0.241 μB per formula unit.", "Its elastic constants give a hydrostatic bulk modulus of 62.1 GPa instead, so the modulus and any slopes are rough."]}, "run_times": {"this_property": ["r²SCAN relaxation in a fixed cell, 7 runs (8 atoms, 845 k-points, spin-polarised): from 15 s (1 step) to 42 s (4 steps) on 16 vCPUs (AMD EPYC), summing to 2.9 min."]}}